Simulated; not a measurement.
{"series": "Sn on Ge in Si₃Ge", "what_changes": "the dopant's concentration, and with it the shape of its ordered array", "about": "These values are gathered from the members' own records, and the series may have further members that aren't given here. A pair of members is compared in the methods that have both. The methods disagree on it if two put it in opposite orders, each by more than any stated margin, and it's otherwise too close to tell if one is within that margin. Signs are counted likewise. A percentage is null where the mean size is within the margin. Agreement between methods doesn't show that they're right.", "quantities": [{"quantity": "free electrons for each dopant, with holes negative", "methods_and_checks": ["Plane-wave PAW calculations in VASP 6.6.1 (our patched build) of ordered supercells with the undoped lattice, on r²SCAN's structures (with rVV10 in a layered host), with no spin–orbit coupling. Our own script unfolds their bands onto the host's."], "members": [{"member": "1.56% of the Ge sites (1.9×10²⁰ cm⁻³)", "r²SCAN": 0.0, "TASK": 0.0, "LAK": 0.0}, {"member": "2.08% of the Ge sites (2.5×10²⁰ cm⁻³)", "r²SCAN": 0.0, "TASK": 0.0, "LAK": 0.0}, {"member": "3.12% of the Ge sites (3.8×10²⁰ cm⁻³)", "HSE06": 0.0, "r²SCAN": 0.0, "TASK": 0.0, "LAK": 0.0}, {"member": "6.25% of the Ge sites (7.5×10²⁰ cm⁻³)", "HSE06": 0.0, "r²SCAN": 0.0, "TASK": 0.0, "LAK": 0.0}, {"member": "12.5% of the Ge sites (1.5×10²¹ cm⁻³)", "HSE06": 0.0, "r²SCAN": 0.0, "TASK": 0.0, "LAK": 0.0}], "agreement": {"margin": 0.15, "all methods": {"on_each_member's_sign": {"agree": 0, "disagree": 0, "too_close_to_tell": 5}, "on_each_pair's_order": {"agree": 0, "disagree": 0, "too_close_to_tell": 10}}, "TASK against r²SCAN": {"on_each_member's_sign": {"agree": 0, "disagree": 0, "too_close_to_tell": 5}, "on_each_pair's_order": {"agree": 0, "disagree": 0, "too_close_to_tell": 10}, "mean_difference": 0.0, "mean_absolute_difference_as_percent_of_the_mean_size": null, "mean_absolute_difference_in_changes_between_members_as_percent_of_their_mean_size": null}, "LAK against r²SCAN": {"on_each_member's_sign": {"agree": 0, "disagree": 0, "too_close_to_tell": 5}, "on_each_pair's_order": {"agree": 0, "disagree": 0, "too_close_to_tell": 10}, "mean_difference": 0.0, "mean_absolute_difference_as_percent_of_the_mean_size": null, "mean_absolute_difference_in_changes_between_members_as_percent_of_their_mean_size": null}, "HSE06 against r²SCAN": {"on_each_member's_sign": {"agree": 0, "disagree": 0, "too_close_to_tell": 3}, "on_each_pair's_order": {"agree": 0, "disagree": 0, "too_close_to_tell": 3}, "mean_difference": 0.0, "mean_absolute_difference_as_percent_of_the_mean_size": null, "mean_absolute_difference_in_changes_between_members_as_percent_of_their_mean_size": null}}}, {"quantity": "the gap between the cell's own filled and empty bands, at the undoped lattice, in eV", "methods_and_checks": ["Plane-wave PAW calculations in VASP 6.6.1 (our patched build) of ordered supercells with the undoped lattice, on r²SCAN's structures (with rVV10 in a layered host), with no spin–orbit coupling. Our own script unfolds their bands onto the host's. It's over the k-points that were run, and counts the dopant's own bands. It's negative where they overlap, and isn't given where the carriers are clearly free or a band is partly filled."], "members": [{"member": "1.56% of the Ge sites (1.9×10²⁰ cm⁻³)", "r²SCAN": 0.545, "TASK": 0.746, "LAK": 0.92}, {"member": "2.08% of the Ge sites (2.5×10²⁰ cm⁻³)", "r²SCAN": 0.542, "TASK": 0.743, "LAK": 0.917}, {"member": "3.12% of the Ge sites (3.8×10²⁰ cm⁻³)", "HSE06": 0.885, "r²SCAN": 0.533, "TASK": 0.733, "LAK": 0.907}, {"member": "6.25% of the Ge sites (7.5×10²⁰ cm⁻³)", "HSE06": 0.876, "r²SCAN": 0.523, "TASK": 0.718, "LAK": 0.896}, {"member": "12.5% of the Ge sites (1.5×10²¹ cm⁻³)", "HSE06": 0.831, "r²SCAN": 0.482, "TASK": 0.669, "LAK": 0.854}], "agreement": {"margin": 0.01, "all methods": {"on_each_member's_sign": {"agree": 5, "disagree": 0}, "on_each_pair's_order": {"agree": 7, "disagree": 0, "too_close_to_tell": 3}}, "TASK against r²SCAN": {"on_each_member's_sign": {"agree": 5, "disagree": 0}, "on_each_pair's_order": {"agree": 7, "disagree": 0, "too_close_to_tell": 3}, "mean_difference": 0.197, "mean_absolute_difference_as_percent_of_the_mean_size": 37.5, "mean_absolute_difference_in_changes_between_members_as_percent_of_their_mean_size": 23.4}, "LAK against r²SCAN": {"on_each_member's_sign": {"agree": 5, "disagree": 0}, "on_each_pair's_order": {"agree": 7, "disagree": 0, "too_close_to_tell": 3}, "mean_difference": 0.374, "mean_absolute_difference_as_percent_of_the_mean_size": 71.2, "mean_absolute_difference_in_changes_between_members_as_percent_of_their_mean_size": 5.5}, "HSE06 against r²SCAN": {"on_each_member's_sign": {"agree": 3, "disagree": 0}, "on_each_pair's_order": {"agree": 2, "disagree": 0, "too_close_to_tell": 1}, "mean_difference": 0.351, "mean_absolute_difference_as_percent_of_the_mean_size": 68.5, "mean_absolute_difference_in_changes_between_members_as_percent_of_their_mean_size": 7.8}}}, {"quantity": "the change in the gap between the host's band edges, at the undoped lattice, in eV", "methods_and_checks": ["Plane-wave PAW calculations in VASP 6.6.1 (our patched build) of ordered supercells with the undoped lattice, on r²SCAN's structures (with rVV10 in a layered host), with no spin–orbit coupling. Our own script unfolds their bands onto the host's. None of these functionals has the carriers' dynamical screening, which narrows a real doped crystal's gap, and only the hybrid has part of their exchange. The gap's narrowing by carriers missed our check: for Si in β-Ga₂O₃ and Zn in GaAs, HSE06 gave only about 12% of that inferred from measurements, and the meta-GGAs about 5%. For 11 isovalent dopants in tetrahedral hosts and In₂O₃, HSE06's change of gap, with the lattice free, always had the measured sign, and a median error of 0.02 eV, or 18% (15 to 34% in the meta-GGAs). It missed our check on the differences between one host's dopants. The array's shape matters. For 147 dopants in two shapes of cell, scaled to one concentration, r²SCAN's change of gap differed by a median of 0.012 eV (28% of it), and for one in ten by over 0.04 eV, or more than its own size. The edges are the host's own, at Γ and at M, and each is the mean of any states that the dopant splits, at one k-point of the cell. Its own states, a split-off one or another valley may lie further into the gap."], "members": [{"member": "1.56% of the Ge sites (1.9×10²⁰ cm⁻³)", "r²SCAN": -0.008, "TASK": -0.01, "LAK": -0.009}, {"member": "2.08% of the Ge sites (2.5×10²⁰ cm⁻³)", "r²SCAN": -0.011, "TASK": -0.014, "LAK": -0.012}, {"member": "3.12% of the Ge sites (3.8×10²⁰ cm⁻³)", "HSE06": -0.021, "r²SCAN": -0.02, "TASK": -0.024, "LAK": -0.022}, {"member": "6.25% of the Ge sites (7.5×10²⁰ cm⁻³)", "HSE06": -0.032, "r²SCAN": -0.03, "TASK": -0.038, "LAK": -0.032}, {"member": "12.5% of the Ge sites (1.5×10²¹ cm⁻³)", "HSE06": -0.075, "r²SCAN": -0.071, "TASK": -0.087, "LAK": -0.075}], "agreement": {"margin": 0.01, "all methods": {"on_each_member's_sign": {"agree": 4, "disagree": 0, "too_close_to_tell": 1}, "on_each_pair's_order": {"agree": 7, "disagree": 0, "too_close_to_tell": 3}}, "TASK against r²SCAN": {"on_each_member's_sign": {"agree": 4, "disagree": 0, "too_close_to_tell": 1}, "on_each_pair's_order": {"agree": 7, "disagree": 0, "too_close_to_tell": 3}, "mean_difference": -0.0066, "mean_absolute_difference_as_percent_of_the_mean_size": 23.6, "mean_absolute_difference_in_changes_between_members_as_percent_of_their_mean_size": 22.8}, "LAK against r²SCAN": {"on_each_member's_sign": {"agree": 4, "disagree": 0, "too_close_to_tell": 1}, "on_each_pair's_order": {"agree": 7, "disagree": 0, "too_close_to_tell": 3}, "mean_difference": -0.002, "mean_absolute_difference_as_percent_of_the_mean_size": 7.1, "mean_absolute_difference_in_changes_between_members_as_percent_of_their_mean_size": 4.8}, "HSE06 against r²SCAN": {"on_each_member's_sign": {"agree": 3, "disagree": 0}, "on_each_pair's_order": {"agree": 2, "disagree": 0, "too_close_to_tell": 1}, "mean_difference": -0.00233, "mean_absolute_difference_as_percent_of_the_mean_size": 5.8, "mean_absolute_difference_in_changes_between_members_as_percent_of_their_mean_size": 5.9}}}, {"quantity": "the change in the gap once the lattice is free, in eV", "methods_and_checks": ["Plane-wave PAW calculations in VASP 6.6.1 (our patched build) of ordered supercells with the undoped lattice, on r²SCAN's structures (with rVV10 in a layered host), with no spin–orbit coupling. Our own script unfolds their bands onto the host's. None of these functionals has the carriers' dynamical screening, which narrows a real doped crystal's gap, and only the hybrid has part of their exchange. The gap's narrowing by carriers missed our check: for Si in β-Ga₂O₃ and Zn in GaAs, HSE06 gave only about 12% of that inferred from measurements, and the meta-GGAs about 5%. For 11 isovalent dopants in tetrahedral hosts and In₂O₃, HSE06's change of gap, with the lattice free, always had the measured sign, and a median error of 0.02 eV, or 18% (15 to 34% in the meta-GGAs). It missed our check on the differences between one host's dopants. The array's shape matters. For 147 dopants in two shapes of cell, scaled to one concentration, r²SCAN's change of gap differed by a median of 0.012 eV (28% of it), and for one in ten by over 0.04 eV, or more than its own size. The edges are the host's own, at Γ and at M, and each is the mean of any states that the dopant splits, at one k-point of the cell. Its own states, a split-off one or another valley may lie further into the gap. To that is added the undoped host's change of gap, in r²SCAN, under the strain that would free the doped cell."], "members": [{"member": "1.56% of the Ge sites (1.9×10²⁰ cm⁻³)", "r²SCAN": -0.004, "TASK": -0.006, "LAK": -0.005}, {"member": "2.08% of the Ge sites (2.5×10²⁰ cm⁻³)", "r²SCAN": -0.006, "TASK": -0.009, "LAK": -0.007}, {"member": "3.12% of the Ge sites (3.8×10²⁰ cm⁻³)", "HSE06": -0.014, "r²SCAN": -0.013, "TASK": -0.017, "LAK": -0.014}, {"member": "6.25% of the Ge sites (7.5×10²⁰ cm⁻³)", "HSE06": -0.018, "r²SCAN": -0.016, "TASK": -0.024, "LAK": -0.018}, {"member": "12.5% of the Ge sites (1.5×10²¹ cm⁻³)", "HSE06": -0.046, "r²SCAN": -0.042, "TASK": -0.058, "LAK": -0.046}], "agreement": {"margin": 0.01, "all methods": {"on_each_member's_sign": {"agree": 3, "disagree": 0, "too_close_to_tell": 2}, "on_each_pair's_order": {"agree": 5, "disagree": 0, "too_close_to_tell": 5}}, "TASK against r²SCAN": {"on_each_member's_sign": {"agree": 3, "disagree": 0, "too_close_to_tell": 2}, "on_each_pair's_order": {"agree": 5, "disagree": 0, "too_close_to_tell": 5}, "mean_difference": -0.0066, "mean_absolute_difference_as_percent_of_the_mean_size": 40.7, "mean_absolute_difference_in_changes_between_members_as_percent_of_their_mean_size": 38.4}, "LAK against r²SCAN": {"on_each_member's_sign": {"agree": 3, "disagree": 0, "too_close_to_tell": 2}, "on_each_pair's_order": {"agree": 5, "disagree": 0, "too_close_to_tell": 5}, "mean_difference": -0.0018, "mean_absolute_difference_as_percent_of_the_mean_size": 11.1, "mean_absolute_difference_in_changes_between_members_as_percent_of_their_mean_size": 8.1}, "HSE06 against r²SCAN": {"on_each_member's_sign": {"agree": 3, "disagree": 0}, "on_each_pair's_order": {"agree": 2, "disagree": 0, "too_close_to_tell": 1}, "mean_difference": -0.00233, "mean_absolute_difference_as_percent_of_the_mean_size": 9.9, "mean_absolute_difference_in_changes_between_members_as_percent_of_their_mean_size": 10.3}}}, {"quantity": "the lattice's mean linear strain over the dopants' density, in Å³", "methods_and_checks": ["r²SCAN in VASP 6.6.1 (our patched build): the stress of an ordered supercell, relaxed at the undoped lattice, over the host's stiffness. Against measured lattices, for 17 dopants in Si, Ge, diamond, GaAs, GaSb and two oxides, the median error in the strain over the dopants' density was 0.25 Å³, or 9%, with every sign right, which passed our check. In those oxides, Nb's in SrTiO₃ was 1% too large, and Sn's in In₂O₃ 37% too small. It has no layered host."], "members": [{"member": "1.56% of the Ge sites (1.9×10²⁰ cm⁻³)", "r²SCAN": 3.3}, {"member": "2.08% of the Ge sites (2.5×10²⁰ cm⁻³)", "r²SCAN": 3.31}, {"member": "3.12% of the Ge sites (3.8×10²⁰ cm⁻³)", "r²SCAN": 3.36}, {"member": "6.25% of the Ge sites (7.5×10²⁰ cm⁻³)", "r²SCAN": 3.32}, {"member": "12.5% of the Ge sites (1.5×10²¹ cm⁻³)", "r²SCAN": 3.35}]}]}